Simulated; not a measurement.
{"formula": "K4SeS", "space_group": "R-3m", "property": "band gap", "method": {"name": "HSE06, without phonons or spin–orbit coupling, but for the values that name the coupling", "program": "dft", "known_error": "In our tests on 150 semiconductors to which it gave 1 to 4 eV, HSE06 missed the measured gap by 0.3 eV on average, and was up to about 1 eV too narrow in ionic ones."}, "notes": ["In our tests on 16 gaps under 4 eV, HSE06 with the coupling was 0.2 eV narrower than measured on average, and it can be 1 eV narrower in an ionic crystal.", "Coordinates of k are in the reciprocal axes of the conventional cell."], "structure": {"cell": {"a": 5.299, "c": 25.955}, "sites": [["K", "6c", 0, 0, 0.1275], ["K", "6c", 0, 0, 0.3775], ["Se", "3a", 0, 0, 0], ["S", "3b", 0, 0, 0.5]], "relaxed_in": "r²SCAN+rVV10", "starting_structure": "a calculated one from the Alexandria database"}, "values": {"band_gap_eV": 3.11, "gap_type": "indirect", "valence_top_at": "zone-boundary point k = (0, 0.5, 1)", "conduction_bottom_at": "Γ", "least_direct_gap_eV": 3.17, "least_direct_gap_at": "Γ", "band_gap_with_spin_orbit_eV": 3.05}, "ground_state": {"method": "r²SCAN+rVV10", "program": "dft", "energy_above_hull_meV_per_atom": 2, "band_gap_eV": 2.52, "magnetic_order": "none"}, "notes_on_the_results": {"notes": ["The gap with spin–orbit coupling is HSE06's, less the 0.06 eV that the coupling takes from the gap in r²SCAN on this structure."]}, "run_times": {"this_property": ["HSE06 single point with band energies (6 atoms, 49 k-points, bands at 3 k-points): 16 s on 16 vCPUs (Intel Xeon).", "r²SCAN single point, 2 runs (6 atoms): 5 s (49 k-points) and 11 s (196 k-points) on 4 vCPUs (Intel Xeon).", "r²SCAN single point with band energies, 2 runs (6 atoms, 49 k-points): 7 s (bands at 9 k-points) and 10 s (bands at 36 k-points) on 4 vCPUs (Intel Xeon).", "r²SCAN+SOC single point with band energies (6 atoms, 49 k-points, with a search for the band edges over many further k-points): 7 s on 16 vCPUs (Intel Xeon).", "Together these used 8.3 vCPU-minutes.", "Of these, the runs added for a study of the band edges with spin–orbit coupling (methods run: r²SCAN, r²SCAN+SOC) used 4.1 vCPU-minutes.", "A calculation may also rest on runs that weren't added for it."]}}